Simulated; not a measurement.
{"fragment": "cyclo[C(CH2CH3)CCHCHCH]", "formula": "C7H8", "face": "Ru(10-15)", "about": "Part of a network of reactions for the thermal atomic layer deposition of Ru on itself. The slab was cut from the crystal at rev-vdW-DF2's lattice (a = 2.711, c = 4.276 Å), and is 7.2 Å thick, with its lowest 50% of atoms held. It has narrow (0001) terraces, between steps of both close-packed sorts. In rev-vdW-DF2's tests of this slab with Cl, CO and an adatom, a finer k-mesh than the energies' moved an energy of adsorption by up to 0.01 eV (0.6%), a wider cell (where the site was the same) by 0.01 eV (0.6%), and more held layers by 0.13 eV (7.0%), where the percentages are of those energies' mean size.", "method": "Plane-wave PAW DFT. rev-vdW-DF2 made the structures and vibrations, from starts that learned potentials proposed, and r²SCAN+rVV10, optB88-vdW and RPBE are single points on those structures. optB88-vdW is close kin to rev-vdW-DF2, so their agreement shows little, and RPBE has no dispersion, so it binds large fragments too weakly. A star marks what is adsorbed. Each fragment is alone in its cell on a clean face, where a film that grows is crowded and rough. Energies are electronic, with no zero-point energy unless they say so. The slab is Ru80, with its lowest 40 atoms held, in a cell of 1.35 nm² by 25 Å, with a dipole correction. Its k-mesh is 2×2 shifted for structures and 3×3 for energies, which are extrapolated from a Gaussian smearing of 0.2 eV. Each energy had a search for lower electronic states. rev-vdW-DF2's also tested for a magnet, and the other methods have spin only where it found one. Free molecules and solids were relaxed in rev-vdW-DF2 too, in cells and meshes of their own, and each method has one cutoff for them and the slab. Atoms count as bonded within 1.22 times the sum of their covalent radii plus 0.1 Å, and hollows of different stacking aren't told apart. Wavenumbers are with the slab held still, so by the reduced mass the stretch of a bond to one of its atoms is too low, by up to about half where that atom is much the lighter.", "search": "The learned potential PET-MAD relaxed 112 starts, which were made by docking it at random sites. It then tried 96 changes to the lowest. Another learned potential relaxed 144 more starts. DFT relaxed 5 of the proposed structures.", "known_errors": ["Against 9 binding energies of H, O and small molecules on Ru, Rh and Ir, derived from measurements, the mean absolute error was 0.33 eV (29% of the mean size) in rev-vdW-DF2, 0.49 (43%) in r²SCAN+rVV10, 0.33 (29%) in optB88-vdW and 0.29 (25%) in RPBE. In rev-vdW-DF2, all of them were too strong. RPBE's error is mostly that of NH₃ and two alkanes, which it binds too weakly or not at all. In rev-vdW-DF2, 7 differences between them of over 0.2 eV (0.61 on average) were 25% off, and 100% had the right sign. So rev-vdW-DF2 missed our pass mark (0.2 eV and 25%, with differences under 50% off and 85% right in sign). Trends between faces are barely tested. No measured case had a halogen, a precursor or a large ligand, or was on Mo or a compound.", "A random 75 early fragments were searched again, about three times as hard and from another seed. In rev-vdW-DF2 that found a state over 0.1 eV lower (3% of a mean formation energy) in 6 of them, by at most 0.8 eV. The larger ones among them had had about 50 to 65 starts on PET-MAD, where later ones have 112."], "first_starts_that_became_something_else_on_PET-MAD": {"cyclo[C(CH2CH3)CCHCHC]* + H*": 6, "CH3CH2C(C)CHCHCH*": 1}, "formation_energy_eV": {"reaction": "7 CH4(g) → cyclo[C(CH2CH3)CCHCHCH]* + 10 H2(g)", "rev-vdW-DF2": 4.72, "r²SCAN+rVV10": 5.24, "optB88-vdW": 4.91, "RPBE": 7.63, "range": "2.91 eV, 52% of their mean size (0.52 eV without RPBE)", "signs": "agree"}, "in_rev-vdW-DF2": {"bonded": "C to 2 Ru (×2); C to 3 Ru; C to 1 Ru (×2)", "bonds_to_the_slab_Å": {"C8–Ru(s)": [2.45, 2.46], "C9–Ru(s)": [2.03, 2.4, 2.43], "C10–Ru(s)": [2.34, 2.52], "C12–Ru(s)": [2.12], "C14–Ru(s)": [2.16]}, "own_bonds_Å": {"C1–C5": 1.52, "C5–C8": 1.51, "C8–C9": 1.49, "C9–C10": 1.47, "C10–C12": 1.46, "C8–C14": 1.47, "C12–C14": 1.46}, "bader_charge_e": -0.71, "bader_charges_e": {"C1": 0.0, "C5": 0.07, "C8": -0.14, "C9": -0.31, "C10": -0.16, "C12": -0.15, "C14": -0.15}, "work_function_eV": {"clean": 4.87, "with_it": 4.28}, "d_band_centre_of_the_bonded_atoms_when_clean_eV": -1.45, "largest_move_of_a_slab_atom_Å": 0.13, "wavenumbers_cm-1": "73 81 118 207 217 229 266 289 330 384 428 532 562 658 700 707 735 750 825 866 938 960 985 1000 1019 1043 1120 1125 1197 1234 1266 1277 1299 1303 1364 1398 1422 2624 2652 2886 2970 3016 3023 3028 3042", "poses_and_their_eV_above_it_on_the_structures_mesh": [["C to 2 Ru (×2); C to 3 Ru; C to 1 Ru (×2)", 0.0], ["H to 1 Ru; C to 2 Ru (×2); C to 3 Ru; C to 1 Ru (×2)", 0.0], ["C to 1 Ru (×4); C to 2 Ru", 0.24]], "structure_Å": "C1 0.00 0.00 2.11; H2 0.88 0.38 2.65; H3 -0.48 -0.77 2.74; H4 0.33 -0.56 1.19; C5 -0.98 1.09 1.73; H6 -1.48 1.48 2.64; H7 -1.83 0.62 1.16; C8 -0.42 2.30 1.00; C9 -1.32 3.35 0.45; C10 -0.78 4.64 0.87; H11 -1.41 5.52 1.08; C12 0.45 4.43 1.62; H13 0.77 5.10 2.43; C14 0.70 2.99 1.65; H15 1.25 2.54 2.49; Ru(s) -0.57 2.05 -1.43; Ru(s) 1.79 2.34 -0.10; Ru(s) -0.87 4.78 -1.46; Ru(s) -3.01 3.17 -0.67; Ru(s) 1.51 5.02 -0.12"}, "run_times": ["a search for a fragment's poses with the learned potential PET-MAD (95 atoms): 699 s on 16 vCPUs (Intel Xeon).", "relaxations with a learned potential, and not DFT (95 atoms): 37 s on one shared H100.", "rev-vdW-DF2 relaxation of a slab, 6 runs (80 to 95 atoms): 45 to 331 s each on 16 vCPUs (AMD EPYC, Intel Xeon).", "rev-vdW-DF2 single point on a slab, with a search for lower electronic states, 3 runs (80 to 95 atoms): 31 to 472 s each on 16 vCPUs (AMD EPYC).", "r²SCAN+rVV10 single point on a slab, with a search for lower electronic states, 2 runs (80 to 95 atoms): 170 to 224 s each on 16 vCPUs (AMD EPYC).", "optB88-vdW single point on a slab, with a search for lower electronic states, 2 runs (80 to 95 atoms): 45 to 79 s each on 16 vCPUs (AMD EPYC).", "RPBE single point on a slab, with a search for lower electronic states, 2 runs (80 to 95 atoms): 39 to 128 s each on 16 vCPUs (AMD EPYC, Intel Xeon).", "rev-vdW-DF2 force constants of an adsorbate by finite differences in the DFT code, 3 runs (95 atoms): 866 to 2,569 s each on 16 vCPUs (AMD EPYC, Intel Xeon)."]}